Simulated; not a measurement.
{"material": "amorphous SiO₂/largely crystalline HfO₂ with an oxide layer of Ga, at 10.9×10¹⁴ cations/cm²", "family": "thinner and thicker dipole layers between amorphous silica and largely crystalline hafnia", "design": {"dopant": "Ga", "codopant": null, "share": 50, "cations": 12}, "added_cations_1e14_per_cm2": {"Ga": 10.88}, "method": "Learned potentials made this structure. NEP89 quenched the two films, and PET-MAD relaxed them, and then, with every mass set to 25 u, melted the middle of the stack at 5000 K, held it at 3200 K for 4.5 ps, cooled it to 1400 K in 9 ps and then to 100 K, and relaxed it. r²SCAN at 500 eV (PAW, Γ point, dipole correction) then relaxed it for up to 12 steps, towards 0.12 eV/Å. Atoms tagged 0 stayed where the potentials put them, and those tagged 2 moved as one body. The undoped stacks' and crystalline oxides' values were calculated beforehand in the DFT code, with the same PAW files. A threshold shift is the vacuum step of a blank, which is the same stack with a layer of HfO₂, less this stack's. The blank's layer has as many cations as this one. What HSE06 adds to the blank is taken from a blank with eight. No cell was tested for whether bonds still join the silica to the hafnia.", "check_against_measurements": "At this dose the method failed its check. With La, Al and Y, mean shifts from the blank were 0.37 V off, where predicting no shift gives 0.29, though the three came out in the measured order. From the stack with no layer, which wasn't the check's zero, they were 0.20 V off. The measured values were interpolated or scaled from other doses, and the other elements and quantities are unchecked at this one. No measured shift was compared for Ga.", "limits": "There is no silicon channel, gate metal or fixed charge, and the layer was put at the interface by hand. The potentials have no explicit long-range electrostatics. PET-MAD's energies favour large dipoles more than r²SCAN's do, so it probably exaggerates differences between layers. The slab's free faces can set its gap. The melt's height is fixed by an assumed volume for each oxide, which the added thickness mostly repeats.", "note": "This is one small glass. Its step scatters from glass to glass by 0.6 to 1.2 V, depending on the layer, so only the mean of many is a prediction. A state's shares are as the DFT code divides it among the atoms, and another division would give other shares.", "zero_of_the_shifts": "The blank only adds HfO₂ to HfO₂, which should shift nothing, yet its vacuum step lies 0.41 ± 0.05 V from that of the stack with no layer, for an unknown cause. So the zero of these shifts is unsure by about that much, and those from the blank were mostly more negative than the measured ones.", "threshold_shift_of_all_cells_V": {"mean": 0.132, "standard_error": 0.076, "cells": 128, "mean_from_the_stack_with_no_layer": 0.542}, "r2SCAN": {"vacuum_step_hafnia_less_silica_eV": -1.296, "slab_gap_eV": 3.875, "highest_filled_state_shares": {"O": 0.96, "Si": 0.01, "Hf": 0.0, "Ga": 0.03}, "lowest_empty_state_shares": {"O": 0.57, "Si": 0.06, "Hf": 0.05, "Ga": 0.32}, "threshold_shift_V": 0.284, "largest_force_left_eV_per_angstrom": 0.075, "dopants": {"Ga": {"effective_coordination_number": 4.12, "oxygen_bond_angstrom": 1.88, "share_of_its_oxygens_on_Si": 0.54, "share_of_its_oxygens_on_Hf": 0.4}}, "Si_O_Si_bridges": 39, "oxygens_on_one_Si": 18, "O_O_bonds": 0}, "structure_from_the_learned_potentials": {"cell_angstrom": [10.5, 10.5, 30.0], "elements": "O O Si O O O O O O Si Si O Si Si Si O O O Si O O O Si O O O Si Si O O Si O O O Si O Si O O Si O O O O O Si O Si O Si Si O O Si Si Si O O O O O Si O O O O Si Si O O O O Hf O O Hf Hf O O Hf O O O Hf O O O O O O O O O Hf O O O Hf Hf O O Hf O Hf O O Hf O Hf O Hf O O O Hf O Hf Hf O O O O O Hf Hf O Hf Hf Hf Hf O O O O O O Hf O O O O Hf O O Ga Ga Ga Ga O O Ga O O Ga Ga O O O O Ga O Ga O O Ga O Ga O O O O O O Ga", "tags": "011110111000001011111011111000010110111000100010011000110110111011010101211221211111222112112222112221111222212121111222221121121111112211222222111111111111111111111111111111", "positions_angstrom": [[4.499, 5.243, 8.249], [2.007, 2.479, 9.924], [7.71, 5.81, 12.768], [8.571, 6.876, 13.634], [2.276, 7.468, 10.638], [5.368, 9.921, 8.079], [8.724, 3.208, 16.945], [9.162, 0.221, 10.511], [10.468, 6.7, 9.991], [0.792, 3.009, 8.9], [7.914, 2.068, 6.625], [8.447, 5.785, 8.759], [2.76, 0.124, 5.885], [0.438, 2.083, 6.115], [8.859, 6.614, 10.074], [2.792, 8.955, 5.472], [1.643, 5.041, 11.243], [8.314, 8.151, 10.292], [1.074, 6.546, 11.138], [8.476, 5.702, 11.342], [0.581, 1.467, 11.834], [0.823, 3.657, 5.73], [3.762, 8.025, 10.695], [5.946, 1.287, 10.048], [7.108, 9.865, 11.951], [8.631, 2.247, 12.076], [2.112, 1.854, 11.477], [3.788, 9.513, 8.273], [1.086, 4.467, 8.181], [6.609, 2.054, 5.62], [2.963, 7.455, 6.302], [4.82, 6.873, 10.219], [4.731, 3.863, 5.995], [7.858, 4.315, 13.47], [5.002, 5.328, 9.779], [4.02, 1.155, 5.467], [2.981, 4.554, 12.023], [0.556, 6.96, 12.597], [4.138, 8.403, 12.23], [8.201, 5.135, 7.302], [9.337, 1.757, 5.872], [6.716, 5.608, 6.733], [1.901, 10.293, 14.327], [8.079, 3.522, 7.329], [2.84, 0.066, 7.504], [6.01, 0.874, 8.495], [6.366, 4.455, 9.898], [5.057, 2.26, 6.153], [9.622, 5.495, 6.532], [9.71, 1.669, 11.016], [7.607, 2.791, 13.178], [3.342, 8.028, 7.78], [1.396, 0.926, 5.425], [5.08, 5.308, 6.72], [1.958, 0.553, 15.783], [8.867, 4.704, 16.183], [7.493, 1.018, 7.816], [3.083, 0.613, 11.783], [6.164, 6.065, 12.519], [1.676, 6.366, 6.319], [4.136, 4.311, 10.805], [9.923, 7.763, 13.446], [9.94, 2.766, 9.813], [4.261, 6.503, 5.922], [3.723, 9.394, 9.868], [9.584, 5.509, 17.436], [0.707, 5.04, 6.669], [8.523, 9.436, 11.305], [0.707, 1.94, 7.697], [2.674, 3.043, 12.47], [5.08, 1.998, 7.766], [6.117, 2.457, 12.457], [9.065, 4.786, 23.036], [5.479, 10.376, 20.944], [7.393, 1.686, 14.395], [3.814, 2.199, 24.142], [7.314, 2.2, 24.144], [2.099, 4.506, 17.283], [5.563, 6.148, 24.517], [1.977, 9.061, 18.987], [2.156, 10.292, 20.707], [3.777, 5.008, 19.101], [0.226, 10.392, 18.925], [9.052, 9.004, 19.285], [0.31, 8.922, 22.76], [9.066, 3.344, 24.566], [3.813, 8.922, 22.757], [7.279, 4.812, 18.919], [7.509, 7.7, 18.812], [3.817, 6.2, 22.558], [0.445, 5.017, 19.335], [0.286, 7.898, 18.857], [7.308, 8.92, 22.759], [9.058, 10.034, 23.043], [7.311, 6.202, 22.558], [9.059, 0.9, 24.516], [2.175, 5.077, 20.973], [0.358, 6.594, 20.53], [5.561, 10.038, 23.046], [7.318, 3.672, 22.75], [2.062, 3.341, 24.56], [0.236, 1.232, 20.378], [8.656, 0.519, 17.003], [5.48, 3.881, 18.778], [8.972, 5.082, 20.858], [0.314, 6.202, 22.557], [5.566, 4.788, 23.035], [5.562, 0.903, 24.523], [0.31, 7.445, 24.146], [8.851, 2.308, 20.162], [3.812, 7.446, 24.146], [6.001, 2.432, 17.369], [9.058, 8.59, 24.571], [3.705, 2.448, 18.714], [9.213, 4.058, 19.037], [2.07, 7.682, 20.689], [7.286, 6.354, 20.402], [0.312, 2.198, 24.14], [2.061, 6.146, 24.513], [3.816, 3.67, 22.748], [2.062, 0.899, 24.513], [0.31, 0.951, 22.557], [9.071, 7.636, 20.767], [7.227, 1.074, 20.513], [7.308, 7.446, 24.147], [5.579, 5.118, 20.863], [2.076, 3.788, 19.239], [2.061, 10.033, 23.041], [5.704, 8.899, 18.832], [3.774, 6.486, 20.499], [9.081, 10.331, 20.918], [2.006, 2.287, 20.64], [3.524, 8.387, 14.693], [0.739, 1.564, 15.892], [3.819, 0.951, 22.559], [2.061, 8.589, 24.569], [3.829, 1.125, 20.401], [5.727, 2.372, 20.209], [7.309, 0.952, 22.56], [0.314, 3.671, 22.746], [5.559, 8.593, 24.575], [2.065, 4.785, 23.035], [9.062, 6.148, 24.515], [5.564, 3.346, 24.561], [9.989, 1.709, 17.114], [1.792, 8.408, 15.374], [4.753, 6.944, 13.332], [7.182, 1.327, 16.349], [5.009, 10.401, 13.963], [0.312, 2.575, 18.642], [5.756, 2.951, 10.696], [1.893, 9.7, 16.828], [1.982, 6.795, 16.304], [4.496, 1.229, 17.341], [5.145, 9.1, 15.439], [4.987, 5.307, 16.982], [4.02, 10.326, 18.736], [5.537, 8.031, 17.056], [5.509, 7.629, 20.387], [3.36, 9.957, 13.202], [3.482, 5.606, 13.114], [0.77, 5.425, 16.396], [7.257, 10.202, 19.064], [5.916, 7.538, 14.664], [6.157, 6.482, 16.185], [7.471, 5.337, 15.835], [6.315, 0.569, 12.972], [9.53, 9.048, 12.52], [10.13, 4.705, 15.159], [3.34, 1.318, 15.999], [5.795, 0.018, 16.542], [3.427, 7.557, 18.605], [0.072, 8.106, 14.862], [3.339, 6.032, 17.361]]}, "structure_after_r2SCAN": {"cell_angstrom": [10.5, 10.5, 30.0], "elements": "O O Si O O O O O O Si Si O Si Si Si O O O Si O O O Si O O O Si Si O O Si O O O Si O Si O O Si O O O O O Si O Si O Si Si O O Si Si Si O O O O O Si O O O O Si Si O O O O Hf O O Hf Hf O O Hf O O O Hf O O O O O O O O O Hf O O O Hf Hf O O Hf O Hf O O Hf O Hf O Hf O O O Hf O Hf Hf O O O O O Hf Hf O Hf Hf Hf Hf O O O O O O Hf O O O O Hf O O Ga Ga Ga Ga O O Ga O O Ga Ga O O O O Ga O Ga O O Ga O Ga O O O O O O Ga", "tags": "011110111000001011111011111000010110111000100010011000110110111011010101211221211111222112112222112221111222212121111222221121121111112211222222111111111111111111111111111111", "positions_angstrom": [[4.499, 5.243, 8.249], [1.99, 2.503, 9.93], [7.699, 5.824, 12.744], [8.44, 6.97, 13.618], [2.117, 7.717, 10.805], [5.368, 9.921, 8.079], [8.525, 3.493, 17.043], [9.035, 0.269, 10.452], [10.412, 6.826, 10.03], [0.792, 3.009, 8.9], [7.914, 2.068, 6.625], [8.447, 5.785, 8.759], [2.76, 0.124, 5.885], [0.438, 2.083, 6.115], [8.811, 6.654, 10.059], [2.792, 8.955, 5.472], [1.648, 5.173, 11.159], [8.171, 8.166, 10.233], [0.997, 6.65, 11.197], [8.493, 5.729, 11.339], [0.518, 1.43, 11.777], [0.823, 3.657, 5.73], [3.656, 8.113, 10.763], [5.946, 1.312, 10.046], [7.048, 9.872, 11.971], [8.606, 2.268, 12.091], [2.038, 1.891, 11.482], [3.788, 9.513, 8.273], [1.086, 4.467, 8.181], [6.609, 2.054, 5.62], [2.963, 7.455, 6.302], [4.6, 6.855, 10.278], [4.731, 3.863, 5.995], [7.829, 4.349, 13.472], [4.924, 5.34, 9.798], [4.02, 1.155, 5.467], [2.916, 4.592, 11.986], [0.441, 6.916, 12.686], [4.122, 8.489, 12.266], [8.201, 5.135, 7.302], [9.337, 1.757, 5.872], [6.716, 5.608, 6.733], [1.632, 10.669, 14.326], [8.079, 3.522, 7.329], [2.84, 0.066, 7.504], [6.01, 0.874, 8.495], [6.323, 4.523, 9.931], [5.057, 2.26, 6.153], [9.622, 5.495, 6.532], [9.642, 1.685, 10.986], [7.578, 2.817, 13.194], [3.342, 8.028, 7.78], [1.396, 0.926, 5.425], [5.08, 5.308, 6.72], [1.717, 0.937, 15.771], [8.672, 4.917, 16.176], [7.493, 1.018, 7.816], [3.043, 0.681, 11.816], [6.163, 6.067, 12.437], [1.676, 6.366, 6.319], [4.085, 4.269, 10.797], [9.805, 7.836, 13.411], [9.921, 2.784, 9.796], [4.261, 6.503, 5.922], [3.702, 9.436, 9.865], [9.344, 5.867, 17.362], [0.707, 5.04, 6.669], [8.425, 9.46, 11.23], [0.707, 1.94, 7.697], [2.509, 3.117, 12.475], [5.08, 1.998, 7.766], [6.101, 2.492, 12.44], [8.824, 5.503, 23.064], [5.23, 11.093, 21.031], [7.333, 1.758, 14.436], [3.573, 2.916, 24.17], [7.073, 2.917, 24.172], [1.875, 4.967, 17.335], [5.322, 6.865, 24.545], [1.77, 9.614, 18.992], [1.877, 10.941, 20.703], [3.646, 5.496, 19.138], [0.017, 11.07, 18.862], [8.801, 9.665, 19.241], [0.069, 9.639, 22.788], [8.825, 4.06, 24.594], [3.572, 9.638, 22.785], [6.977, 5.346, 18.924], [7.328, 8.292, 18.74], [3.577, 6.917, 22.586], [0.196, 5.628, 19.366], [0.037, 8.531, 18.863], [7.067, 9.637, 22.787], [8.817, 10.751, 23.071], [7.071, 6.918, 22.586], [8.818, 1.617, 24.544], [1.95, 5.743, 20.978], [0.11, 7.241, 20.528], [5.32, 10.755, 23.074], [7.077, 4.388, 22.778], [1.822, 4.058, 24.588], [0.051, 1.846, 20.419], [8.481, 0.781, 17.146], [5.259, 4.312, 18.533], [8.711, 5.731, 20.862], [0.073, 6.919, 22.585], [5.325, 5.505, 23.063], [5.321, 1.62, 24.55], [0.069, 8.162, 24.174], [8.61, 2.915, 20.198], [3.571, 8.163, 24.174], [5.773, 2.738, 17.258], [8.817, 9.306, 24.599], [3.451, 2.928, 18.652], [8.964, 4.63, 19.086], [1.862, 8.313, 20.651], [7.028, 6.983, 20.403], [0.071, 2.915, 24.168], [1.82, 6.863, 24.541], [3.575, 4.387, 22.776], [1.821, 1.616, 24.541], [0.069, 1.668, 22.585], [8.811, 8.282, 20.741], [6.971, 1.692, 20.538], [7.067, 8.162, 24.175], [5.353, 5.871, 20.99], [1.852, 4.393, 19.304], [1.82, 10.75, 23.069], [5.537, 9.387, 18.597], [3.596, 7.057, 20.488], [8.875, 10.971, 20.912], [1.821, 2.927, 20.709], [3.256, 8.817, 14.745], [0.517, 1.947, 16.021], [3.578, 1.668, 22.587], [1.82, 9.306, 24.597], [3.602, 1.715, 20.407], [5.509, 2.998, 20.128], [7.068, 1.668, 22.588], [0.073, 4.388, 22.774], [5.318, 9.309, 24.603], [1.824, 5.502, 23.063], [8.821, 6.865, 24.543], [5.323, 4.062, 24.589], [9.832, 2.008, 17.336], [1.509, 8.81, 15.398], [4.759, 6.952, 13.15], [6.997, 1.529, 16.402], [4.933, 10.579, 13.981], [0.107, 3.17, 18.733], [5.737, 2.982, 10.677], [1.64, 10.098, 16.836], [1.738, 7.173, 16.249], [4.22, 1.613, 17.329], [4.956, 9.282, 15.403], [4.669, 5.599, 16.867], [3.785, 10.81, 18.767], [5.393, 8.227, 16.965], [5.264, 8.28, 20.256], [3.204, 10.148, 13.323], [3.467, 5.641, 13.053], [0.547, 5.783, 16.353], [6.947, 10.78, 19.127], [5.645, 7.673, 14.581], [5.958, 6.662, 16.095], [7.232, 5.461, 15.796], [6.248, 0.616, 12.931], [9.502, 9.039, 12.359], [9.944, 4.929, 15.165], [3.145, 1.641, 15.925], [5.564, 0.224, 16.644], [3.159, 8.026, 18.523], [-0.157, 8.366, 14.813], [3.098, 6.486, 17.347]]}, "run_times": ["melt and quench of 2 cells with the learned potential PET-MAD, 64 runs (174 atoms): 2,351 to 6,699 s each on 4 vCPUs (AMD EPYC, Intel Xeon).", "r²SCAN relaxation, 128 runs (174 atoms): 99 to 1,350 s each on 16 vCPUs (AMD EPYC, Intel Xeon).", "HSE06 single point, 4 runs (174 atoms): 418 to 975 s each on 16 vCPUs (AMD EPYC, Intel Xeon)."]}